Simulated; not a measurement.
{"formula": "ZrCo3B2", "space_group": "R-3m", "property": "surface energy and work function", "of": {"face": "(1 0 -1 1)", "termination": "half a plane of Co, with 2 B at 0.71 Å beneath it as cut"}, "method": {"name": "r²SCAN on a slab", "program": "dft", "known_error": "In our r²SCAN tests, work functions were 0.2 eV too low on average and up to 0.7 (37 faces of 16 crystals), and five elements' mean surface energies within 21% of measurement; compounds' are untested."}, "notes": ["The slab has no spin, so any moment that Co would take up at the face is left out.", "The surface stress is rough: in our test on one face of a metal, it went from 0.8 to 1.9 N/m with the mesh and the thickness.", "The cut leaves half of one plane on each side, and a face that ends in a whole plane can have very different values.", "The cut breaks 24.9 Zr–Co (2.72 to 2.98 Å), 18.7 Co–B (2.04 to 2.19 Å), 15.6 Co–Co (2.43 to 2.75 Å), 12.5 Zr–B (2.63 Å), 6.2 B–B (2.09 Å) and 3.1 Zr–Zr (3.06 Å) bonds per nm², for the two new faces together.", "The slab is bare and stoichiometric. A learned potential (PET-OMat) chose its cut and starting positions, from which r²SCAN relaxed it. A reconstruction may have been missed, and no other thickness was tried.", "The remaining notes are on the crystal's structure and ground state.", "A measured crystal that otherwise matches it is reported with a distortion to a lower symmetry, which the calculated one lacks.", "r²SCAN puts the magnetic metals Cr, Fe and Co too low in energy beside many of their compounds, so one that has been made can seem unstable, most of all where that element is among its competing phases."], "values": {"surface_energy_J_per_m2": 2.91, "work_function_eV": 4.57, "tensile_surface_stress_averaged_over_directions_N_per_m": 2.9, "outer_atoms_move_out_from_slab_middle_A": {"Co": -0.26}}, "structure": {"cell": {"a": 8.343, "c": 8.998}, "sites": [["Zr", "3a", 0, 0, 0], ["Zr", "6c", 0, 0, 0.3298], ["Co", "9d", 0.5, 0, 0.5], ["Co", "18h", 0.1659, 0.8341, 0.5274], ["B", "18f", 0.3746, 0, 0]], "relaxed_in": "r²SCAN", "starting_structure": "a measured one from the Crystallography Open Database", "slab": {"atoms": 72, "thickness_A": 11.3, "surface_cell": {"a": 5.67, "b": 11.35, "gamma": 85.4}}}, "ground_state": {"method": "r²SCAN", "program": "dft", "energy_above_hull_meV_per_atom": 47, "magnetic_order": "none"}, "notes_on_the_results": {"notes": ["Another cut of this face gives 2.92 J/m², as the mean of its two sides.", "The remaining notes are on the crystal's structure and ground state.", "The crystal's relaxation began in space group R-3 with 18 atoms in the primitive cell, and ended within 0.03 Å of the higher symmetry of space group R-3m."]}, "run_times": {"this_property": ["The learned potential PET-OMat, first guess at the structure, which DFT may not use (18 atoms): 9 s on 4 vCPUs (Intel Xeon).", "The learned potential PET-OMat, screening and relaxations of candidate slabs, 3 runs (at most 112 atoms): from 85 s (1 face) to 3.1 min (12 faces) on 16 vCPUs (AMD EPYC), summing to 7.1 min.", "r²SCAN relaxation in a fixed cell, 5 runs (cell with vacuum): from 53 s (36 atoms, 49 k-points, 5 steps) to 6.2 min (108 atoms, 20 k-points, 7 steps) on 16 vCPUs (Intel Xeon), summing to 16 min.", "r²SCAN single point, 10 runs: from 37 s (18 atoms, 1,280 k-points) to 2.9 min (36 atoms, 595 k-points) on 16 vCPUs, summing to 19 min.", "Together these used 11 vCPU-hours.", "These runs were for 5 cuts of its faces together."]}}